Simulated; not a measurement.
{"formula": "ZrTi2Pt4Sb4", "space_group": "I-42m", "property": "electronic permittivity and Born charges", "method": {"name": "HSE06 perturbation theory, with the ions held, on the structure from r²SCAN", "program": "dft", "known_error": "In our tests of HSE06 on 19 crystals without moments, the electronic permittivity was typically 2% from the measured one, and at worst 35% too low."}, "notes": ["The indices and the reflectance, at normal incidence, hold well below the gap and above the vibrations, and the polarisability is by Clausius and Mossotti's relation. A single permittivity is a mean over directions, and the single index and the reflectance follow from the mean electronic permittivity. The principal indices are listed lowest first, and the birefringence is their spread.", "Tensors have x along a and y in the plane of a and b, and a Born tensor is that of the atom at its site's listed position, with a row for each direction of the field. An element's sites are numbered in the structure's order.", "The structure's stability wasn't tested in HSE06.", "The values leave out spin–orbit coupling.", "The remaining notes are on the crystal's structure and ground state.", "With spin–orbit coupling a gap in r²SCAN is usually too narrow, so it needn't be nearer the real one than the gap without."], "caution": "Some of these results are doubtful; see the notes after them.", "values": {"electronic_permittivity": 16.1, "refractive_index": 4.01, "principal_refractive_indices": [3.947, 4.04, 4.04], "birefringence": 0.093, "reflectance_below_the_gap": 0.361, "electronic_polarisability_Å3_per_formula_unit": 48.2, "electronic_permittivity_tensor": [[16.3, 0, 0], [0, 16.3, 0], [0, 0, 15.6]], "born_charges_e": [{"site": "Zr", "mean": 2.83, "tensor": [[2.95, 0, 0], [0, 2.95, 0], [0, 0, 2.57]]}, {"site": "Ti", "mean": 2.57, "tensor": [[2.5, 0.23, 0], [-0.23, 2.5, 0], [0, 0, 2.72]]}, {"site": "Pt", "mean": -3.53, "tensor": [[-3.54, 0.24, 0.07], [0.24, -3.54, 0.07], [-0.44, -0.44, -3.52]]}, {"site": "Sb1", "mean": 1.13, "tensor": [[1.48, 0, 0], [0, 0.87, 0], [0, 0, 1.04]]}, {"site": "Sb2", "mean": 1.95, "tensor": [[1.93, 0.09, 0], [0.09, 1.93, 0], [0, 0, 1.99]]}]}, "structure": {"cell": {"a": 6.278, "c": 12.281}, "sites": [["Zr", "2a", 0, 0, 0], ["Ti", "4d", 0, 0.5, 0.25], ["Pt", "8i", 0.2372, 0.2372, 0.1345], ["Sb", "4c", 0, 0.5, 0], ["Sb", "4e", 0, 0, 0.266]], "relaxed_in": "r²SCAN", "starting_structure": "a calculated one from the Open Quantum Materials Database"}, "ground_state": {"method": "r²SCAN", "program": "dft", "energy_above_hull_meV_per_atom": 11, "magnetic_order": "none"}, "notes_on_the_results": {"notes": ["Where the gap without exact exchange is narrow or closed, as it is here, HSE06's electronic permittivity can be far off.", "The remaining notes are on the crystal's structure and ground state.", "Without spin–orbit coupling, a narrow gap in r²SCAN of a compound of Sb, Te, Hg or Tl can be too wide as well as too narrow."]}, "run_times": {"this_property": ["HSE06 single point (11 atoms, 32 k-points): 19 s on 16 vCPUs (AMD EPYC).", "HSE06 DFPT permittivity and Born charges with their ground state (11 atoms, 32 k-points, further k-points of its own for the field's response): 3.2 min on 16 vCPUs (AMD EPYC).", "Together these used 56 vCPU-minutes."]}}